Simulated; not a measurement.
{"formula": "Ru2GeSi", "space_group": "P4/mmm", "property": "electric field gradients and quadrupole couplings", "method": {"name": "r²SCAN", "program": "dft", "known_error": "In our tests on 74 crystals, 83 quadrupole couplings of various elements lay typically 10% from the measured ones, and within 25% four times in five, though small ones can be far off."}, "notes": ["The gradients are for atoms at rest. Vzz is the tensor's principal value of largest size. A coupling is the size of eQVzz/h, for the isotope's tabulated quadrupole moment Q (Stone, IAEA, INDC(NDS)-0833, 2021)."], "caution": "Some of these results are doubtful; see the notes after them.", "structure": {"cell": {"a": 4.191, "c": 2.962}, "sites": [["Ru", "2e", 0, 0.5, 0.5], ["Ge", "1a", 0, 0, 0], ["Si", "1c", 0.5, 0.5, 0]], "relaxed_in": "r²SCAN", "starting_structure": "a calculated one from the Alexandria database"}, "values": {"sites": {"Ru": {"Vzz_1e21_V_per_m2": 0.7, "asymmetry": 0.85, "isotope": "101Ru", "quadrupole_coupling_size_MHz": 7.75, "highest_NQR_line_MHz": 2.1}, "Ge": {"Vzz_1e21_V_per_m2": -0.4, "asymmetry": 0.0, "Vzz_axis": "along c", "isotope": "73Ge", "quadrupole_coupling_size_MHz": 1.91, "highest_NQR_line_MHz": 0.318}, "Si": {"Vzz_1e21_V_per_m2": 0.16, "asymmetry": 0.0}}}, "ground_state": {"method": "r²SCAN", "program": "dft", "energy_above_hull_meV_per_atom": 61, "magnetic_order": "none"}, "notes_on_the_results": {"notes": ["By Löwdin's projections, Ge's p orbital along the axis of Vzz holds 0.89 electrons, and the two across it 0.89 each on average. These counts move charge from anions to cations, so they compare only between sites with like neighbours, and to about 0.03 electron. In our tests an imbalance of under 0.2 electron followed the gradient poorly.", "At Ru and Si, a coarser mesh of k-points may change the gradient by up to a quarter, or by 0.04 × 10²¹ V/m² where it is small.", "Where the asymmetry is near 1, Vzz's sign and axis say little."]}, "run_times": {"this_property": ["r²SCAN single point with electric field gradients (4 atoms, 18,772 k-points): 8 s on 16 vCPUs (AMD EPYC).", "r²SCAN single point with electric field gradients (4 atoms, 7,448 k-points): 32 s on 4 vCPUs (Intel Xeon).", "r²SCAN single point (4 atoms, 3,872 k-points): 20 s on 4 vCPUs (Intel Xeon).", "Together these used 5.6 vCPU-minutes."]}}